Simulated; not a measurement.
{"formula": "BaPd2As2", "space_group": "I4/mmm", "property": "sound speeds, the Debye temperature, and rough estimates of the thermal conductivity", "method": {"name": "Christoffel's equation for sound, starting from the crystal as relaxed in BLYP", "program": "dft", "in_general": "The elastic constants, from strained cells in the ground state's own method, give the speeds and the Debye temperature. Cahill's model gives the conductivity of a glass, and Slack's formula a rough one for the crystal, with no scattering calculated and the anharmonicity guessed from Poisson's ratio. In our test on 51 measured crystals, with r²SCAN's elastic constants, Slack's was typically off by a factor of 2.6, either way. The ground state's own program gives the stresses. Our own scripts fit the elastic constants to them, and apply the published formulas."}, "structure": {"cell": {"a": 4.591, "c": 11.498}, "sites": [["Ba", "2a", 0, 0, 0], ["Pd", "4d", 0, 0.5, 0.25], ["As", "4e", 0, 0, 0.356]], "relaxed_in": "BLYP", "starting_structure": "a calculated one from the Materials Project"}, "values": {"longitudinal_sound_speed_of_a_polycrystal_in_km/s": null, "shear_sound_speed_of_a_polycrystal_in_km/s": null, "Debye_mean_of_the_sound_speeds_in_km/s": null, "highest_sound_speed_in_any_direction_in_km/s": null, "lowest_sound_speed_in_any_direction_in_km/s": null, "acoustic_impedance_of_a_polycrystal_in_MRayl": null, "Debye_temperature_from_the_elastic_constants_in_K": null, "least_lattice_thermal_conductivity_at_300_K_by_Cahill's_model_in_W/(m_K)": null, "lattice_thermal_conductivity_at_300_K_by_Slack's_formula_in_W/(m_K)": null}, "notes_on_the_results": {"notes": ["Sound, from the elastic constants by the DFT code's BLYP: not settled. Two cells with opposite strains lie on average 2.97 meV per atom lower than they would if their stress were linear in the strain, so the stresses give no reliable elastic constants. That happens where a strain of that size tips the atoms towards another arrangement."]}, "run_times": {"this_calculation": ["BLYP relaxation in a fixed cell for the elastic constants, 5 runs (5 atoms, 15×15×15 k-mesh): from 11 s (3 steps) to 6.7 min (12 steps) on 16 vCPUs, summing to 11 min.", "BLYP single point for the elastic constants (5 atoms, 15×15×15 k-mesh): 37 s on 4 vCPUs (Intel Xeon).", "Together these used 3.0 vCPU-hours."]}}